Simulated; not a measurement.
{"material": "amorphous SiO₂/largely crystalline HfO₂ with an oxide layer of 50% C and 50% Y", "family": "dipole layers between amorphous silica and largely crystalline hafnia", "design": {"dopant": "Y", "codopant": "C", "share": 50}, "added_cations_1e14_per_cm2": {"C": 3.63, "Y": 3.63}, "method": "Learned potentials made this structure. NEP89 quenched the two films, and PET-MAD relaxed them, and then, with every mass set to 25 u, melted the middle of the stack at 5000 K, held it at 3200 K for 4.5 ps, cooled it to 1400 K in 9 ps and then to 100 K, and relaxed it. r²SCAN at 500 eV (PAW, Γ point, dipole correction) then relaxed it for up to 12 steps, towards 0.12 eV/Å. Atoms tagged 0 stayed where the potentials put them, and those tagged 2 moved as one body. The undoped stacks' and crystalline oxides' values were calculated beforehand in the DFT code, with the same PAW files. A threshold shift is the vacuum step of a blank, which is the same stack with a layer of HfO₂, less this stack's. In trials with C alone, no chain of bonds joined the silica to the hafnia in 12 of 16 cells. The shift of such a cell is that of two separate faces with the oxide between them, and not of a bonded gate stack. About half of the carbon was free CO₂.", "check_against_measurements": "This method missed its check: for six elements, differences between mean shifts were 0.32 V off, where 0.25 was allowed and predicting no change gives 0.44. That supports a large change's direction, and not its size. The other quantities are unchecked. No measured shift was compared for C. Measured with Y alone, in other stacks: −0.14 V for 0.1 nm of its oxide, and −0.22 V for 0.7 nm (Zheng et al., IEEE Transactions on Electron Devices, 2022).", "limits": "There is no silicon channel, gate metal or fixed charge, and the layer was put at the interface by hand. The potentials have no explicit long-range electrostatics. PET-MAD's energies favour large dipoles more than r²SCAN's do, so it probably exaggerates differences between layers. The slab's free faces can set its gap. The melt's height is fixed by an assumed volume for each oxide, which the added thickness mostly repeats.", "note": "This is one small glass. Its step scatters from glass to glass by 0.6 to 1.2 V, depending on the layer, so only the mean of many is a prediction. A state's shares are as the DFT code divides it among the atoms, and another division would give other shares.", "zero_of_the_shifts": "The blank only adds HfO₂ to HfO₂, which should shift nothing, yet its vacuum step lies 0.26 ± 0.05 V from that of the stack with no layer, for an unknown cause. So the zero of these shifts is unsure by about that much, and those from the blank were mostly more negative than the measured ones.", "threshold_shift_of_all_cells_V": {"mean": -0.481, "standard_error": 0.088, "cells": 124, "mean_from_the_stack_with_no_layer": -0.215}, "r2SCAN": {"vacuum_step_hafnia_less_silica_eV": -1.112, "slab_gap_eV": 4.184, "highest_filled_state_shares": {"O": 0.93, "Si": 0.0, "Hf": 0.06, "C": 0.0, "Y": 0.0}, "lowest_empty_state_shares": {"O": 0.39, "Si": 0.0, "Hf": 0.6, "C": 0.0, "Y": 0.0}, "threshold_shift_V": -0.811, "largest_force_left_eV_per_angstrom": 0.304, "dopants": {"C": {"effective_coordination_number": 2.48, "oxygen_bond_angstrom": 1.221, "share_of_its_oxygens_on_Si": 0.1, "share_of_its_oxygens_on_Hf": 0.2}, "Y": {"effective_coordination_number": 5.21, "oxygen_bond_angstrom": 2.261, "share_of_its_oxygens_on_Si": 0.05, "share_of_its_oxygens_on_Hf": 0.7}}, "Si_O_Si_bridges": 46, "oxygens_on_one_Si": 4, "O_O_bonds": 0}, "structure_from_the_learned_potentials": {"cell_angstrom": [10.5, 10.5, 30.0], "elements": "O O O O O Si O Si O O O O Si O Si O Si O Si O O O O Si O Si Si Si O Si O O O Si O Si Si O Si Si O O Si O O Si O Si O O O O O O O Si Si O O O O Si O O O O O O Si O O Si O O O O Hf O Hf Hf Hf Hf O O O O O O O Hf O O O O O O Hf O Hf Hf O O O O O O Hf O O O O Hf O Hf O O O Hf O Hf O O O O Hf O O O O O Hf Hf Hf O O Hf Hf O O Hf O Hf Hf Hf O C O O O C O Y O O O C O Y O Y Y O O O O C", "tags": "1110100010101001100111111110100100011111110100100011001110100000010000101121112222212122212111212212111121221121212122222211221222121111121121121111111111111111111111", "positions_angstrom": [[3.983, 2.021, 10.183], [2.378, 7.858, 10.109], [5.988, 5.563, 11.716], [7.817, 4.798, 8.109], [0.329, 4.038, 12.189], [1.522, 1.25, 6.358], [5.402, 3.393, 7.852], [4.64, 0.647, 6.489], [0.401, 2.248, 14.796], [2.52, 8.545, 5.538], [4.197, 4.798, 9.854], [1.077, 5.396, 6.838], [4.382, 0.574, 9.541], [9.558, 6.74, 8.07], [8.636, 4.002, 6.952], [9.375, 1.068, 9.496], [2.142, 7.258, 11.602], [3.071, 0.876, 6.244], [10.462, 2.067, 8.711], [4.564, 2.33, 15.248], [2.129, 8.28, 12.867], [7.631, 6.659, 9.994], [4.838, 1.414, 12.538], [10.116, 5.33, 11.527], [10.065, 1.562, 11.956], [2.199, 8.345, 14.501], [6.085, 0.619, 11.869], [1.106, 8.886, 6.255], [0.769, 8.383, 15.231], [4.436, 5.568, 5.857], [0.708, 10.421, 5.795], [0.764, 2.771, 9.941], [4.964, 9.688, 5.855], [10.241, 6.297, 6.65], [1.336, 2.779, 5.752], [7.881, 9.141, 12.871], [4.454, 5.167, 11.403], [7.409, 1.447, 11.328], [3.744, 2.339, 11.779], [8.91, 0.828, 11.068], [3.41, 6.291, 11.871], [9.682, 5.035, 9.992], [2.011, 4.146, 6.385], [8.829, 9.802, 11.679], [1.316, 8.785, 7.882], [4.153, 4.334, 8.336], [2.174, 2.085, 12.111], [5.995, 3.208, 6.327], [0.04, 7.7, 5.872], [4.352, 5.691, 7.477], [0.688, 6.534, 11.614], [7.447, 5.476, 18.961], [7.597, 3.036, 6.222], [9.241, 5.176, 5.983], [3.026, 10.213, 9.429], [0.741, 2.604, 11.55], [7.363, 6.397, 11.583], [9.753, 3.099, 7.693], [7.188, 7.791, 12.326], [5.626, 4.54, 5.462], [3.855, 8.33, 7.777], [4.02, 8.399, 6.147], [4.667, 7.1, 5.411], [5.421, 1.825, 5.723], [1.115, 1.322, 7.903], [5.46, 10.383, 10.547], [2.792, 3.655, 7.738], [5.012, 0.698, 8.073], [2.661, 8.774, 8.799], [3.067, 4.83, 5.343], [4.11, 3.832, 12.22], [8.626, 5.834, 9.038], [9.248, 10.105, 17.049], [5.853, 3.036, 20.827], [2.22, 2.008, 24.656], [2.23, 5.395, 20.881], [3.978, 9.402, 20.507], [5.69, 8.276, 20.856], [7.47, 8.406, 24.229], [2.218, 5.82, 23.134], [0.47, 8.407, 24.232], [0.47, 3.156, 24.231], [7.47, 6.933, 22.841], [4.003, 7.964, 18.95], [0.469, 9.658, 22.647], [0.589, 0.236, 19.043], [0.47, 1.684, 22.841], [5.721, 7.261, 24.655], [0.47, 4.408, 22.649], [5.718, 6.873, 19.416], [9.218, 9.7, 24.602], [9.618, 3.104, 17.229], [0.32, 5.395, 18.868], [2.335, 0.322, 20.993], [9.219, 2.008, 24.655], [9.172, 5.598, 20.938], [3.97, 8.406, 24.232], [7.469, 1.683, 22.841], [5.724, 1.606, 19.311], [5.719, 5.82, 23.133], [7.378, 7.995, 18.982], [3.874, 2.648, 19.429], [5.767, 5.573, 21.005], [8.994, 6.799, 17.007], [2.219, 7.259, 24.657], [9.193, 0.22, 20.945], [5.718, 0.57, 23.131], [9.219, 7.259, 24.657], [5.604, 0.325, 20.98], [2.236, 8.24, 20.73], [3.967, 4.406, 22.65], [0.427, 9.387, 20.507], [7.469, 9.657, 22.645], [2.271, 6.811, 19.234], [3.968, 9.656, 22.648], [5.744, 7.025, 16.775], [2.217, 9.701, 24.605], [2.219, 0.571, 23.132], [0.47, 6.934, 22.842], [9.22, 0.571, 23.13], [5.719, 2.01, 24.656], [5.719, 4.452, 24.607], [5.796, 9.28, 16.264], [4.001, 0.149, 18.771], [7.469, 3.155, 24.232], [3.97, 1.684, 22.842], [9.219, 8.254, 20.644], [3.969, 6.932, 22.845], [7.467, 4.407, 22.648], [2.216, 4.45, 24.608], [9.212, 6.894, 19.104], [9.22, 5.82, 23.132], [7.488, 9.441, 20.519], [9.252, 3.017, 20.459], [2.199, 1.763, 17.17], [2.287, 1.326, 19.164], [4.141, 4.251, 20.556], [9.219, 4.449, 24.605], [1.295, 3.036, 19.393], [7.555, 4.087, 20.503], [5.72, 9.701, 24.604], [0.287, 4.282, 20.557], [9.485, 8.538, 16.02], [3.97, 3.155, 24.233], [4.111, 5.488, 19.026], [2.287, 6.017, 15.864], [6.193, 3.609, 16.068], [2.288, 6.24, 17.129], [8.68, 5.667, 12.24], [5.762, 8.155, 16.511], [6.613, 10.15, 13.04], [9.131, 1.26, 18.612], [7.228, 0.243, 19.023], [0.53, 7.93, 18.911], [3.154, 9.509, 14.995], [9.748, 2.151, 14.686], [8.598, 2.081, 14.581], [3.732, 0.528, 16.316], [8.54, 8.855, 14.301], [1.131, 3.732, 17.224], [7.919, 4.361, 17.152], [5.529, 1.717, 17.115], [2.856, 6.871, 15.041], [1.787, 4.958, 15.413], [7.285, 2.896, 18.737], [5.436, 2.592, 16.117]]}, "structure_after_r2SCAN": {"cell_angstrom": [10.5, 10.5, 30.0], "elements": "O O O O O Si O Si O O O O Si O Si O Si O Si O O O O Si O Si Si Si O Si O O O Si O Si Si O Si Si O O Si O O Si O Si O O O O O O O Si Si O O O O Si O O O O O O Si O O Si O O O O Hf O Hf Hf Hf Hf O O O O O O O Hf O O O O O O Hf O Hf Hf O O O O O O Hf O O O O Hf O Hf O O O Hf O Hf O O O O Hf O O O O O Hf Hf Hf O O Hf Hf O O Hf O Hf Hf Hf O C O O O C O Y O O O C O Y O Y Y O O O O C", "tags": "1110100010101001100111111110100100011111110100100011001110100000010000101121112222212122212111212212111121221121212122222211221222121111121121121111111111111111111111", "positions_angstrom": [[3.939, 2.035, 10.154], [2.38, 7.746, 9.994], [6.016, 5.525, 11.735], [7.817, 4.798, 8.109], [0.306, 4.045, 12.193], [1.522, 1.25, 6.358], [5.402, 3.393, 7.852], [4.64, 0.647, 6.489], [0.454, 1.852, 14.545], [2.52, 8.545, 5.538], [4.231, 4.82, 9.845], [1.077, 5.396, 6.838], [4.354, 0.585, 9.528], [9.558, 6.74, 8.07], [8.636, 4.002, 6.952], [9.34, 1.089, 9.435], [2.196, 7.291, 11.529], [3.071, 0.876, 6.244], [10.462, 2.067, 8.711], [4.989, 3.051, 14.804], [2.263, 8.536, 12.551], [7.628, 6.651, 9.999], [4.821, 1.486, 12.511], [10.144, 5.374, 11.544], [9.995, 1.574, 11.903], [2.479, 8.875, 14.131], [6.06, 0.685, 11.829], [1.106, 8.886, 6.255], [1.074, 8.838, 14.886], [4.436, 5.568, 5.857], [0.708, 10.421, 5.795], [0.747, 2.779, 9.941], [4.964, 9.688, 5.855], [10.241, 6.297, 6.65], [1.336, 2.779, 5.752], [7.856, 9.197, 12.753], [4.466, 5.19, 11.399], [7.366, 1.52, 11.266], [3.687, 2.365, 11.742], [8.85, 0.869, 10.985], [3.478, 6.364, 11.855], [9.697, 5.077, 10.011], [2.011, 4.146, 6.385], [8.732, 9.824, 11.504], [1.316, 8.785, 7.882], [4.153, 4.334, 8.336], [2.13, 2.07, 12.095], [5.995, 3.208, 6.327], [0.04, 7.7, 5.872], [4.352, 5.691, 7.477], [0.748, 6.551, 11.662], [7.975, 5.963, 18.511], [7.597, 3.036, 6.222], [9.241, 5.176, 5.983], [3.011, 10.199, 9.455], [0.697, 2.606, 11.548], [7.364, 6.408, 11.591], [9.753, 3.099, 7.693], [7.15, 7.817, 12.306], [5.626, 4.54, 5.462], [3.855, 8.33, 7.777], [4.02, 8.399, 6.147], [4.667, 7.1, 5.411], [5.421, 1.825, 5.723], [1.115, 1.322, 7.903], [5.431, 10.414, 10.54], [2.792, 3.655, 7.738], [5.012, 0.698, 8.073], [2.661, 8.774, 8.799], [3.067, 4.83, 5.343], [3.996, 3.869, 12.172], [8.626, 5.834, 9.038], [9.648, 10.555, 16.663], [6.379, 3.501, 20.326], [2.756, 2.47, 24.164], [2.765, 5.859, 20.408], [4.514, 9.906, 20.0], [6.219, 8.759, 20.363], [8.006, 8.867, 23.738], [2.755, 6.281, 22.642], [1.006, 8.868, 23.74], [1.006, 3.617, 23.74], [8.006, 7.394, 22.35], [4.53, 8.453, 18.46], [1.005, 10.119, 22.155], [1.121, 0.714, 18.522], [1.007, 2.146, 22.35], [6.257, 7.722, 24.164], [1.006, 4.869, 22.157], [6.26, 7.356, 18.944], [9.754, 10.161, 24.111], [10.17, 3.636, 16.728], [0.852, 5.871, 18.424], [2.86, 0.808, 20.478], [9.755, 2.47, 24.163], [9.709, 6.064, 20.471], [4.507, 8.867, 23.741], [8.005, 2.145, 22.349], [6.242, 2.102, 18.788], [6.255, 6.281, 22.642], [7.925, 8.485, 18.505], [4.376, 3.133, 18.963], [6.312, 6.042, 20.523], [9.492, 7.158, 16.625], [2.756, 7.721, 24.166], [9.735, 0.706, 20.441], [6.255, 1.032, 22.639], [9.756, 7.72, 24.165], [6.117, 0.806, 20.478], [2.777, 8.724, 20.259], [4.504, 4.867, 22.158], [0.963, 9.884, 20.006], [8.005, 10.118, 22.154], [2.809, 7.293, 18.801], [4.504, 10.117, 22.156], [6.227, 7.432, 16.322], [2.753, 10.162, 24.114], [2.755, 1.032, 22.64], [1.006, 7.395, 22.351], [9.756, 1.032, 22.638], [6.256, 2.471, 24.164], [6.255, 4.913, 24.116], [5.858, 9.672, 15.842], [4.53, 0.648, 18.245], [8.006, 3.617, 23.74], [4.506, 2.145, 22.351], [9.753, 8.743, 20.192], [4.505, 7.394, 22.354], [8.004, 4.868, 22.157], [2.753, 4.912, 24.117], [9.745, 7.344, 18.714], [9.756, 6.282, 22.641], [8.017, 9.935, 20.023], [9.774, 3.494, 19.967], [2.721, 2.323, 16.642], [2.816, 1.8, 18.618], [4.678, 4.725, 20.079], [9.755, 4.91, 24.113], [1.807, 3.492, 18.911], [8.071, 4.552, 20.015], [6.256, 10.163, 24.113], [0.82, 4.731, 20.082], [9.824, 8.94, 15.711], [4.506, 3.617, 23.741], [4.657, 5.979, 18.573], [2.724, 6.579, 15.465], [6.609, 4.284, 15.698], [2.828, 6.548, 16.746], [8.712, 5.741, 12.262], [6.014, 8.554, 16.082], [6.6, 10.21, 12.986], [9.658, 1.779, 18.144], [7.75, 0.759, 18.554], [1.059, 8.401, 18.447], [3.348, 10.16, 14.412], [9.807, 2.031, 14.581], [8.66, 2.235, 14.584], [4.194, 1.126, 15.677], [8.645, 9.014, 14.119], [1.658, 4.304, 16.777], [8.463, 4.9, 16.658], [5.985, 2.302, 16.604], [3.312, 7.569, 14.829], [2.123, 5.653, 14.877], [7.816, 3.392, 18.235], [5.873, 3.255, 15.684]]}, "run_times": ["melt and quench of 2 cells with the learned potential PET-MAD, 64 runs (166 atoms): 2,106 to 6,745 s each on 4 vCPUs (AMD EPYC, Intel Xeon).", "r²SCAN relaxation, 125 runs (166 atoms): 161 to 999 s each on 16 vCPUs (AMD EPYC, Intel Xeon).", "HSE06 single point, 4 runs (166 atoms): 435 to 1,223 s each on 16 vCPUs (AMD EPYC, Intel Xeon)."]}